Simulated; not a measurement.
{"formula": "CePt4Ge12", "space_group": "Im-3", "property": "magnetic ground state among collinear orders", "method": {"name": "r²SCAN", "program": "dft", "known_error": "On compounds of Ce, Yb and the actinides in our tests, it told rightly whether a magnet has a net moment or is an antiferromagnet in 29 of 41, and gave moments to 30 of 43 that have no magnetic order. Its competing phases and elements may have used any of our builds. Put on one zero, their energies agreed within 0.13 meV per atom in nine of ten, but about one magnetic run in fifty ended in another state."}, "notes": ["The moments are spins alone, and a site's is that within a sphere whose radius is about 0.4 of its atom's shortest bond.", "The values with spin–orbit coupling rest on a further run, with no atom moved and the spins started along c. All the others leave it out. A small change in Ce's spin doesn't show that the coupling matters little.", "r²SCAN leaves the 4f electron of trivalent Ce at the Fermi level, which can make an insulator a metal. A partly filled 4f shell has several states in r²SCAN, and a calculation can end in one that is up to 0.1 eV per atom above the lowest.", "r²SCAN can give a metal moments that are too large, or that the real one lacks, and can choose the wrong order.", "The moment on Ce is the spin alone, without the orbital moment, which opposes the spin and is usually larger."], "caution": "Some of these results are doubtful; see the notes after them.", "structure": {"cell": {"a": 8.645}, "sites": [["Ce", "2a", 0, 0, 0], ["Pt", "8c", 0.25, 0.25, 0.25], ["Ge", "24g", 0, 0.1499, 0.3546]], "relaxed_in": "r²SCAN", "starting_structure": "a calculated one from the Materials Project"}, "values": {"magnetic_order": "antiferromagnetic", "kind_of_order_is_decided_in_this_method": true, "net_moment_μB_per_formula_unit": 0.0, "site_moments_μB": {"Ce": [0.98, -0.98]}, "with_spin_orbit": {"sizes_of_spin_moments_μB": {"Ce": 1.0}}, "without_it_on_the_same_k_points": {"sizes_of_spin_moments_μB": {"Ce": 0.99}}, "list_of_orders_from_another_structure_or_filling": [{"order": "the ground state's order (spins opposed in half of the Ce–Ce pairs at 7.48 Å)", "energy_meV_per_magnetic_atom": -64}, {"order": "parallel spins", "energy_meV_per_magnetic_atom": 0}, {"order": "spins opposed in all of the Ce–Ce pairs at 7.48 Å", "energy_meV_per_magnetic_atom": 3.1}, {"order": "no moments", "energy_meV_per_magnetic_atom": 68}]}, "measured": ["Measurements find no magnetic order (quoted by Jeon et al., arXiv:1603.02357, 2016)."], "ground_state": {"method": "r²SCAN", "program": "dft", "energy_above_hull_meV_per_atom": 16}, "notes_on_the_results": {"notes": ["By their coarse meshes of k-points, the list's energies can be several meV off.", "Spins are opposed in half of the Ce–Ce pairs at 7.49 Å and in 2/3 at 8.64 Å. The spins form alternating (110) layers, 6.1 Å apart. With its spins parallel, the net moment is 0.96 μB per formula unit, which counts the spin outside the spheres too.", "This is the lowest state found from four collinear starts. The list's distances and energies, per Ce, are from rougher runs with fewer k-points, on the structure to which parallel spins first relaxed. With the two compared states relaxed and with the full k-points, this state lies 4.9 meV per Ce below parallel spins.", "Parallel spins gain 65 meV per Ce by a distortion that changes the crystal's symmetry, to which an opposed order led, and the comparison allows for that. Much of that gain may come from another filling of the f orbitals, and not from the atoms' moves.", "The list is from before parallel spins gained 65 meV per Ce, so its differences hold much of that gain, and aren't couplings of the spins."]}}